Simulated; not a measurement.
{"formula": "Ag2SeO4", "space_group": "Fddd", "property": "phonon spectrum", "method": {"name": "harmonic phonons by finite displacements in r²SCAN", "program": "The DFT code for the forces and phonopy 4.13 for the interpolation, with our own scripts for the force constants and sums", "known_error": "In our tests of r²SCAN on insulators without moments, the highest optical frequency at Γ, without any longitudinal shift, was typically 1.3% from the measured one (91 crystals) and the entropy at 298 K 1.2% (62), with nine in ten within about 6 and 4%, but one soft polar mode was 30% too low."}, "notes": ["The force constants are from frozen waves at 5 distinct wavevectors, on a superlattice that is at least 11 Å across.", "The LO–TO splitting is from Born charges and ε∞ found by perturbation theory with r²SCAN.", "The optical frequencies at Γ are without the shift of the longitudinal modes.", "The sums over the modes are given whether or not the crystal survives to each temperature, and leave out anharmonicity and thermal expansion.", "An instability between the calculated wavevectors could be missed, as could a weak one to a uniform strain.", "The Debye temperature is that of a Debye spectrum with the same mean frequency, and can lie far from the usual one, which rests on the sound waves.", "Wavevectors q are in the reciprocal axes of the conventional cell. After ≡ comes the shortest equivalent one.", "The remaining notes are on the crystal's structure and ground state.", "r²SCAN puts Cu's and Ag's filled d levels too high, so such a compound's gap is typically 0.8 to 1.5 eV too narrow, and can close."], "caution": "Some of these results are doubtful; see the notes after them.", "values": {"has_imaginary_modes": false, "highest_frequency_cm-1": 859, "optical_frequencies_at_gamma_cm-1": [34, 34, 41, 45, 49, 64, 64, 70, 77, 86, 91, 92, 100, 101, 137, 149, 178, 189, 192, 198, 223, 292, 302, 341, 359, 368, 385, 393, 397, 407, 414, 790, 801, 804, 805, 806, 808, 835, 835], "highest_longitudinal_frequency_at_gamma_cm-1": 853, "frequencies_at_zone_boundary_cm-1": {"q = (0, 0, 1)": [19, 19, 39, 39, 62, 62, 62, 62, 70, 70, 79, 79, 106, 106, 109, 109, 113, 113, 145, 145, 165, 165, 196, 196, 298, 298, 361, 361, 376, 376, 403, 403, 417, 417, 795, 795, 802, 802, 825, 825, 842, 842], "q = (0, 1, 0)": [21, 21, 40, 40, 45, 45, 55, 55, 66, 66, 79, 79, 82, 82, 106, 106, 129, 129, 166, 166, 185, 185, 220, 220, 300, 300, 360, 360, 361, 361, 403, 403, 421, 421, 794, 794, 806, 806, 820, 820, 847, 847], "q = (1/2, 1/2, 1/2)": [30, 39, 39, 46, 49, 49, 57, 59, 68, 75, 76, 81, 90, 92, 96, 116, 117, 125, 141, 170, 172, 176, 198, 220, 293, 297, 360, 365, 373, 376, 392, 402, 410, 414, 789, 793, 795, 810, 811, 827, 833, 859], "q = (1, 0, 0) ≡ (0, 1, 1)": [44, 44, 46, 46, 47, 47, 70, 70, 76, 76, 85, 85, 92, 92, 100, 100, 121, 121, 134, 134, 192, 192, 193, 193, 302, 302, 362, 362, 374, 374, 385, 385, 428, 428, 794, 794, 799, 799, 814, 814, 856, 856]}, "dispersion_cm-1": {"(ζ, 0, 0)": {"ζ = 0": [0, 0, 0, 34, 34, 45, 46, 49, 64, 64, 71, 77, 86, 91, 92, 101, 137, 138, 149, 178, 189, 192, 198, 223, 292, 302, 341, 368, 377, 385, 393, 397, 407, 414, 790, 801, 804, 805, 808, 835, 835, 848], "ζ = 1/2*": [27, 31, 40, 52, 52, 56, 57, 58, 63, 76, 79, 81, 85, 90, 98, 108, 115, 130, 154, 166, 171, 181, 185, 224, 293, 299, 356, 370, 375, 384, 385, 390, 408, 419, 789, 792, 801, 803, 813, 830, 837, 850], "ζ = 1": [44, 44, 46, 46, 47, 47, 70, 70, 76, 76, 85, 85, 92, 92, 100, 100, 121, 121, 134, 134, 192, 192, 193, 193, 302, 302, 362, 362, 374, 374, 385, 385, 428, 428, 794, 794, 799, 799, 814, 814, 856, 856]}, "(0, ζ, 0)": {"ζ = 0": [0, 0, 0, 34, 34, 41, 45, 49, 64, 64, 71, 77, 91, 92, 100, 101, 122, 137, 149, 178, 192, 195, 198, 223, 292, 302, 341, 359, 368, 393, 397, 407, 414, 420, 790, 801, 804, 806, 808, 835, 835, 853], "ζ = 1/2*": [13, 23, 28, 39, 42, 45, 54, 62, 65, 66, 68, 69, 77, 87, 105, 114, 115, 137, 151, 181, 187, 189, 207, 223, 296, 302, 345, 359, 365, 380, 396, 411, 417, 420, 791, 798, 805, 806, 811, 831, 839, 852], "ζ = 1": [21, 21, 40, 40, 45, 45, 55, 55, 66, 66, 79, 79, 82, 82, 106, 106, 129, 129, 166, 166, 185, 185, 220, 220, 300, 300, 360, 360, 361, 361, 403, 403, 421, 421, 794, 794, 806, 806, 820, 820, 847, 847]}, "(0, 0, ζ)": {"ζ = 0": [0, 0, 0, 34, 34, 41, 45, 49, 64, 64, 71, 77, 86, 92, 95, 100, 101, 137, 149, 189, 192, 195, 198, 223, 292, 302, 341, 359, 368, 385, 397, 407, 414, 418, 790, 801, 805, 806, 808, 835, 835, 850], "ζ = 1/2*": [12, 16, 37, 39, 54, 56, 60, 62, 66, 68, 68, 78, 82, 89, 95, 97, 110, 131, 151, 175, 176, 188, 197, 205, 294, 301, 353, 359, 366, 392, 392, 407, 415, 418, 791, 799, 802, 804, 815, 832, 837, 847], "ζ = 1": [19, 19, 39, 39, 62, 62, 62, 62, 70, 70, 79, 79, 106, 106, 109, 109, 113, 113, 145, 145, 165, 165, 196, 196, 298, 298, 361, 361, 376, 376, 403, 403, 417, 417, 795, 795, 802, 802, 825, 825, 842, 842]}}, "density_of_states": {"bin_width_cm-1": 50, "percent_of_modes": [11, 24, 10, 10, 3, 4, 1, 12, 6, 0, 0, 0, 0, 0, 0, 6, 10, 2]}, "mean_frequency_cm-1": 300, "mean_frequency_by_element_cm-1": {"Ag": 77, "Se": 319, "O": 406}, "debye_temperature_of_the_mean_frequency_K": 575, "widest_gap_cm-1": 359, "branch_groups": [{"branches": 24, "range_cm-1": [0, 225], "kinetic_energy_percent": {"Ag": 50, "O": 36, "Se": 15}}, {"branches": 2, "range_cm-1": [292, 303], "kinetic_energy_percent": {"O": 100}}, {"branches": 8, "range_cm-1": [341, 429], "kinetic_energy_percent": {"O": 84, "Se": 15}}, {"branches": 8, "range_cm-1": [788, 859], "kinetic_energy_percent": {"O": 84, "Se": 16}}], "zero_point_energy_meV_per_atom": 55.7, "vibrational_free_energy_meV_per_atom": {"50 K": 55, "100 K": 50, "200 K": 30, "298 K": 2, "600 K": -121, "1000 K": -340}, "vibrational_entropy_J_per_K_mol_atoms": {"50 K": 6.0, "100 K": 13.2, "200 K": 23.6, "298 K": 31.1, "600 K": 46.3, "1000 K": 58.5}, "isochoric_heat_capacity_J_per_K_mol_atoms": {"50 K": 8.1, "100 K": 12.7, "200 K": 17.4, "298 K": 20.0, "600 K": 23.2, "1000 K": 24.3}, "isochoric_specific_heat_at_298_K_J_per_g_K": 0.39, "mean_on_site_force_constant_N_per_m": {"Ag": 52, "Se": 856, "O": 228}, "rms_displacement_along_one_axis_at_298_K_Å": null, "rms_displacement_along_one_axis_at_0_K_Å": {"Ag": 0.052, "Se": 0.043, "O": 0.074}, "rms_displacement_by_axis_at_298_K_Å": null}, "measured": ["Measured: standard entropy 248.5 J/(mol K) (298 K).", "Measured: standard entropy 48.3 cal/(mol K) (single crystal)."], "structure": {"origin_choice": 2, "cell": {"a": 5.818, "b": 11.063, "c": 12.824}, "sites": [["Ag", "16f", 0.125, 0.427, 0.125], ["Se", "8a", 0.125, 0.125, 0.125], ["O", "32h", 0.0347, 0.2856, 0.4492]], "relaxed_in": "r²SCAN", "starting_structure": "a measured one from the Crystallography Open Database"}, "ground_state": {"method": "r²SCAN", "program": "dft", "energy_above_hull_meV_per_atom": 0, "magnetic_order": "none"}, "notes_on_the_results": {"notes": ["The zone's boundary is listed only where a wave doubles the cell. The softest mode there has 77% of its kinetic energy on Ag, 13% on Se and 11% on O. Ag moves furthest.", "In the interpolation, a few waves near zero frequency give 18% of the atoms' mass-weighted mean square displacement when warm. So the displacements at 298 K are unsettled and may be far off, and those at 0 K and the sums at 50 to 200 K are less sure than the rest.", "The dispersion's lines are in the reciprocal axes of the conventional cell, and run from Γ up to the wave that doubles the primitive cell. A point with * is interpolated, which is least sure for the lowest branches, and can make a real mode imaginary. At ζ = 0 the longitudinal modes have their shift for that direction. Here the interpolation may well make the lowest modes too soft.", "The remaining notes are on the crystal's structure and ground state.", "Its cell's b ends 6% longer than in the measured structure from which it began, which is beyond the usual error."]}, "run_times": {"this_property": ["r²SCAN single point (14 atoms, 256 k-points): 28 s on 4 vCPUs (AMD EPYC).", "r²SCAN single point, 51 runs: from 18 s (14 atoms, 256 k-points) to 97 s (28 atoms, 128 k-points) on 16 vCPUs, summing to 35 min.", "r²SCAN DFPT permittivity and Born charges with their ground state (14 atoms, 108 k-points, further k-points of its own for the field's response): 1.8 min on 16 vCPUs (Intel Xeon).", "phonopy, phonon spectrum and thermal properties from given force constants (14 atoms): 5 s on 4 vCPUs (AMD EPYC).", "phonopy, phonon density of states from given force constants (14 atoms): 3 s on 4 vCPUs (AMD EPYC).", "phonopy, phonon dispersion from given force constants (14 atoms): 2 s on 4 vCPUs (AMD EPYC).", "Together these used 9.9 vCPU-hours."]}}